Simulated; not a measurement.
{"material": "amorphous Sr₀.₆Ti₀.₄O₁.₄ on GaN", "family": "amorphous insulators on GaN and silicon carbide", "design": {"channel": "GaN", "host": "Sr", "guest": "Ti", "share": 0.4, "nitrogen": 0}, "what": "one periodic stack of amorphous Sr₀.₆Ti₀.₄O₁.₄ and GaN(0001), with two interfaces", "formula": "Ga120Sr27Ti18H18N120O72", "method": "Quenched from the melt with the learned potential PET-MAD, and partly relaxed in r²SCAN with the channel's inner planes held. The barriers use this stack's line-up, HSE06 edges for the channel, and dielectric-dependent PBE0 edges for the vibrating glass. The channel is two mirrored halves, whose backs are capped with hydrogen and face each other across a gap.", "check_against_measurements": {"summary": "Barriers for holes were compared with 18 photoemission values from three groups, mostly of simple oxides on GaN. A change of insulator within one group's values was 0.63 eV off, against 1.03 eV for predicting no change, but among the metal oxides alone it was hardly better than predicting no change. Barriers for electrons failed the same check (1.6 eV off, no better than no change), and oxynitrides, the interface's own dipole and the other properties are unchecked.", "properties": {"barrier for holes": {"bar": "missed, with an error in a change of 0.63 eV, where 0.5 was allowed and predicting no change gives 1.03", "least_change_taken_as_resolved": "0.65 eV"}}, "failed": {"barrier for electrons": "an error in a change of 1.63 eV, against a bar of 0.50 and 1.60 for predicting no change"}}, "known_limit": "Against 12 measured cases on GaN and SiC, ten of this method's conduction edges were within about 0.8 eV, as often high as low. MgO's was about 3 eV too low, and that of an oxide of Al and Ti 1.5 eV too high. So a change in the barrier for electrons between insulators was no better than predicting none.", "caveats": ["By our own rule, a cell is partly crystallised if its cations' strongest Bragg peak is over half a perfect crystal's. Glassy ones have 0.15 to 0.4 of it, and some lie between.", "The hybrid's gaps of these glasses can miss those of real films by about 2 eV either way. Silica's is 9.9 eV against a measured 8.9 (Afanas'ev and Stesmans, 2000), and MgO's barriers on GaN are 2.3 eV for holes and 0.1 for electrons, against a measured 1.2 and 2.8 (Supardan and colleagues, 2019)."], "quench_ps": 13.8, "partly_crystallised": false, "strongest_bragg_peak_of_the_cations": 0.254, "barriers_ev": {"electrons": 2.1, "holes": 0.583}, "r2scan_gap_at_one_k_point_ev": 1.951, "largest_force_left_ev_angstrom": 0.128, "structure_from_learned_potential": {"lattice_angstrom": [[9.567, 5.524, 0.0], [-9.567, 5.524, 0.0], [0.0, 0.0, 49.78]], "sites_fractional": [["Ga", 0.0011, 0.5056, 0.5669], ["Ga", 0.1672, 0.8342, 0.5556], ["Ga", 0.0002, 0.001, 0.5644], ["Ga", 0.1703, 0.3381, 0.5668], ["Ga", 0.3343, 0.6697, 0.5655], ["Ga", 0.3343, 0.1743, 0.5633], ["Ga", 0.4999, 0.5, 0.5552], ["Ga", 0.667, 0.8343, 0.5634], ["Ga", 0.5017, 0.0052, 0.5653], ["Ga", 0.6689, 0.3307, 0.5641], ["Ga", 0.8317, 0.6599, 0.5614], ["Ga", 0.843, 0.1753, 0.5662], ["N", 0.1687, 0.6681, 0.5504], ["N", 0.3345, 0.0049, 0.551], ["N", 0.1647, 0.1675, 0.5515], ["N", 0.3346, 0.5041, 0.5505], ["N", 0.5013, 0.8374, 0.5519], ["N", 0.5029, 0.3344, 0.5494], ["N", 0.6676, 0.6687, 0.5495], ["N", 0.8348, 0.0016, 0.5515], ["N", 0.6701, 0.1648, 0.5512], ["N", 0.8332, 0.4965, 0.5502], ["N", 0.9982, 0.8325, 0.5502], ["N", 0.007, 0.3421, 0.5519], ["Ga", 0.1662, 0.6637, 0.511], ["Ga", 0.3361, 0.0026, 0.5108], ["Ga", 0.1659, 0.1674, 0.5121], ["Ga", 0.3304, 0.4999, 0.511], ["Ga", 0.4999, 0.834, 0.5123], ["Ga", 0.5011, 0.3318, 0.5102], ["Ga", 0.6681, 0.6689, 0.5101], ["Ga", 0.8337, 0.0014, 0.5121], ["Ga", 0.6681, 0.1661, 0.5121], ["Ga", 0.8338, 0.4983, 0.5115], ["Ga", 0.9984, 0.834, 0.5104], ["Ga", 0.0006, 0.3343, 0.5128], ["N", 0.0, 0.5, 0.4986], ["N", 0.1667, 0.8333, 0.4986], ["N", 0.0, 0.0, 0.4986], ["N", 0.1667, 0.3333, 0.4986], ["N", 0.3333, 0.6667, 0.4986], ["N", 0.3333, 0.1667, 0.4986], ["N", 0.5, 0.5, 0.4986], ["N", 0.6667, 0.8333, 0.4986], ["N", 0.5, 0.0, 0.4986], ["N", 0.6667, 0.3333, 0.4986], ["N", 0.8333, 0.6667, 0.4986], ["N", 0.8333, 0.1667, 0.4986], ["Ga", 0.0, 0.5, 0.4593], ["Ga", 0.1667, 0.8333, 0.4593], ["Ga", 0.0, 0.0, 0.4593], ["Ga", 0.1667, 0.3333, 0.4593], ["Ga", 0.3333, 0.6667, 0.4593], ["Ga", 0.3333, 0.1667, 0.4593], ["Ga", 0.5, 0.5, 0.4593], ["Ga", 0.6667, 0.8333, 0.4593], ["Ga", 0.5, 0.0, 0.4593], ["Ga", 0.6667, 0.3333, 0.4593], ["Ga", 0.8333, 0.6667, 0.4593], ["Ga", 0.8333, 0.1667, 0.4593], ["N", 0.1667, 0.6667, 0.4464], ["N", 0.3333, 1.0, 0.4464], ["N", 0.1667, 0.1667, 0.4464], ["N", 0.3333, 0.5, 0.4464], ["N", 0.5, 0.8333, 0.4464], ["N", 0.5, 0.3333, 0.4464], ["N", 0.6667, 0.6667, 0.4464], ["N", 0.8333, 1.0, 0.4464], ["N", 0.6667, 0.1667, 0.4464], ["N", 0.8333, 0.5, 0.4464], ["N", 0.0, 0.8333, 0.4464], ["N", 1.0, 0.3333, 0.4464], ["Ga", 0.1667, 0.6667, 0.4071], ["Ga", 0.3333, 1.0, 0.4071], ["Ga", 0.1667, 0.1667, 0.4071], ["Ga", 0.3333, 0.5, 0.4071], ["Ga", 0.5, 0.8333, 0.4071], ["Ga", 0.5, 0.3333, 0.4071], ["Ga", 0.6667, 0.6667, 0.4071], ["Ga", 0.8333, 1.0, 0.4071], ["Ga", 0.6667, 0.1667, 0.4071], ["Ga", 0.8333, 0.5, 0.4071], ["Ga", 0.0, 0.8333, 0.4071], ["Ga", 1.0, 0.3333, 0.4071], ["N", 0.0, 0.5, 0.3943], ["N", 0.1667, 0.8333, 0.3943], ["N", 0.0, 0.0, 0.3943], ["N", 0.1667, 0.3333, 0.3943], ["N", 0.3333, 0.6667, 0.3943], ["N", 0.3333, 0.1667, 0.3943], ["N", 0.5, 0.5, 0.3943], ["N", 0.6667, 0.8333, 0.3943], ["N", 0.5, 0.0, 0.3943], ["N", 0.6667, 0.3333, 0.3943], ["N", 0.8333, 0.6667, 0.3943], ["N", 0.8333, 0.1667, 0.3943], ["Ga", 0.0, 0.5, 0.3549], ["Ga", 0.1667, 0.8333, 0.3549], ["Ga", 0.0, 0.0, 0.3549], ["Ga", 0.1667, 0.3333, 0.3549], ["Ga", 0.3333, 0.6667, 0.3549], ["Ga", 0.3333, 0.1667, 0.3549], ["Ga", 0.5, 0.5, 0.3549], ["Ga", 0.6667, 0.8333, 0.3549], ["Ga", 0.5, 0.0, 0.3549], ["Ga", 0.6667, 0.3333, 0.3549], ["Ga", 0.8333, 0.6667, 0.3549], ["Ga", 0.8333, 0.1667, 0.3549], ["N", 0.1667, 0.6667, 0.3421], ["N", 0.3333, 1.0, 0.3421], ["N", 0.1667, 0.1667, 0.3421], ["N", 0.3333, 0.5, 0.3421], ["N", 0.5, 0.8333, 0.3421], ["N", 0.5, 0.3333, 0.3421], ["N", 0.6667, 0.6667, 0.3421], ["N", 0.8333, 1.0, 0.3421], ["N", 0.6667, 0.1667, 0.3421], ["N", 0.8333, 0.5, 0.3421], ["N", 0.0, 0.8333, 0.3421], ["N", 1.0, 0.3333, 0.3421], ["H", 0.3333, 1.0, 0.3216], ["H", 0.1667, 0.1667, 0.3216], ["H", 0.3333, 0.5, 0.3216], ["H", 0.5, 0.8333, 0.3216], ["H", 0.6667, 0.6667, 0.3216], ["H", 0.6667, 0.1667, 0.3216], ["H", 0.8333, 0.5, 0.3216], ["H", 0.0, 0.8333, 0.3216], ["H", 1.0, 0.3333, 0.3216], ["Ga", 0.9988, 0.4973, 0.9985], ["Ga", 0.1712, 0.8316, 0.0014], ["Ga", 0.0005, 0.0043, 0.0022], ["Ga", 0.1653, 0.3389, 0.998], ["Ga", 0.334, 0.6663, 0.0031], ["Ga", 0.3306, 0.1652, 0.9998], ["Ga", 0.4978, 0.4947, 0.0008], ["Ga", 0.6665, 0.8318, 0.9992], ["Ga", 0.5001, 0.9974, 0.9994], ["Ga", 0.6651, 0.3302, 0.0015], ["Ga", 0.8323, 0.6653, 0.0014], ["Ga", 0.8327, 0.1664, 0.9985], ["N", 0.1644, 0.663, 0.0133], ["N", 0.3341, 0.0002, 0.013], ["N", 0.168, 0.1724, 0.0123], ["N", 0.3324, 0.4973, 0.0135], ["N", 0.503, 0.835, 0.0135], ["N", 0.4977, 0.3304, 0.0135], ["N", 0.6652, 0.6648, 0.0128], ["N", 0.8302, 0.9989, 0.0125], ["N", 0.6673, 0.1639, 0.0128], ["N", 0.8327, 0.4987, 0.0127], ["N", 0.0021, 0.8341, 0.0131], ["N", 0.9976, 0.3315, 0.0126], ["Ga", 0.1656, 0.6656, 0.0525], ["Ga", 0.334, 0.0004, 0.0521], ["Ga", 0.1677, 0.1687, 0.0519], ["Ga", 0.3327, 0.4986, 0.0524], ["Ga", 0.5013, 0.8345, 0.0524], ["Ga", 0.4996, 0.3329, 0.0524], ["Ga", 0.6663, 0.6667, 0.0521], ["Ga", 0.8322, 0.0001, 0.052], ["Ga", 0.6673, 0.166, 0.0519], ["Ga", 0.8339, 0.4997, 0.0521], ["Ga", 0.0005, 0.8334, 0.0524], ["Ga", 0.9999, 0.333, 0.0516], ["N", 0.0, 0.5, 0.065], ["N", 0.1667, 0.8333, 0.065], ["N", 0.0, 0.0, 0.065], ["N", 0.1667, 0.3333, 0.065], ["N", 0.3333, 0.6667, 0.065], ["N", 0.3333, 0.1667, 0.065], ["N", 0.5, 0.5, 0.065], ["N", 0.6667, 0.8333, 0.065], ["N", 0.5, 0.0, 0.065], ["N", 0.6667, 0.3333, 0.065], ["N", 0.8333, 0.6667, 0.065], ["N", 0.8333, 0.1667, 0.065], ["Ga", 0.0, 0.5, 0.1043], ["Ga", 0.1667, 0.8333, 0.1043], ["Ga", 0.0, 0.0, 0.1043], ["Ga", 0.1667, 0.3333, 0.1043], ["Ga", 0.3333, 0.6667, 0.1043], ["Ga", 0.3333, 0.1667, 0.1043], ["Ga", 0.5, 0.5, 0.1043], ["Ga", 0.6667, 0.8333, 0.1043], ["Ga", 0.5, 0.0, 0.1043], ["Ga", 0.6667, 0.3333, 0.1043], ["Ga", 0.8333, 0.6667, 0.1043], ["Ga", 0.8333, 0.1667, 0.1043], ["N", 0.1667, 0.6667, 0.1172], ["N", 0.3333, 1.0, 0.1172], ["N", 0.1667, 0.1667, 0.1172], ["N", 0.3333, 0.5, 0.1172], ["N", 0.5, 0.8333, 0.1172], ["N", 0.5, 0.3333, 0.1172], ["N", 0.6667, 0.6667, 0.1172], ["N", 0.8333, 1.0, 0.1172], ["N", 0.6667, 0.1667, 0.1172], ["N", 0.8333, 0.5, 0.1172], ["N", 0.0, 0.8333, 0.1172], ["N", 1.0, 0.3333, 0.1172], ["Ga", 0.1667, 0.6667, 0.1565], ["Ga", 0.3333, 1.0, 0.1565], ["Ga", 0.1667, 0.1667, 0.1565], ["Ga", 0.3333, 0.5, 0.1565], ["Ga", 0.5, 0.8333, 0.1565], ["Ga", 0.5, 0.3333, 0.1565], ["Ga", 0.6667, 0.6667, 0.1565], ["Ga", 0.8333, 1.0, 0.1565], ["Ga", 0.6667, 0.1667, 0.1565], ["Ga", 0.8333, 0.5, 0.1565], ["Ga", 0.0, 0.8333, 0.1565], ["Ga", 1.0, 0.3333, 0.1565], ["N", 0.0, 0.5, 0.1694], ["N", 0.1667, 0.8333, 0.1694], ["N", 0.0, 0.0, 0.1694], ["N", 0.1667, 0.3333, 0.1694], ["N", 0.3333, 0.6667, 0.1694], ["N", 0.3333, 0.1667, 0.1694], ["N", 0.5, 0.5, 0.1694], ["N", 0.6667, 0.8333, 0.1694], ["N", 0.5, 0.0, 0.1694], ["N", 0.6667, 0.3333, 0.1694], ["N", 0.8333, 0.6667, 0.1694], ["N", 0.8333, 0.1667, 0.1694], ["Ga", 0.0, 0.5, 0.2087], ["Ga", 0.1667, 0.8333, 0.2087], ["Ga", 0.0, 0.0, 0.2087], ["Ga", 0.1667, 0.3333, 0.2087], ["Ga", 0.3333, 0.6667, 0.2087], ["Ga", 0.3333, 0.1667, 0.2087], ["Ga", 0.5, 0.5, 0.2087], ["Ga", 0.6667, 0.8333, 0.2087], ["Ga", 0.5, 0.0, 0.2087], ["Ga", 0.6667, 0.3333, 0.2087], ["Ga", 0.8333, 0.6667, 0.2087], ["Ga", 0.8333, 0.1667, 0.2087], ["N", 0.1667, 0.6667, 0.2216], ["N", 0.3333, 1.0, 0.2216], ["N", 0.1667, 0.1667, 0.2216], ["N", 0.3333, 0.5, 0.2216], ["N", 0.5, 0.8333, 0.2216], ["N", 0.5, 0.3333, 0.2216], ["N", 0.6667, 0.6667, 0.2216], ["N", 0.8333, 1.0, 0.2216], ["N", 0.6667, 0.1667, 0.2216], ["N", 0.8333, 0.5, 0.2216], ["N", 0.0, 0.8333, 0.2216], ["N", 1.0, 0.3333, 0.2216], ["H", 0.3333, 1.0, 0.242], ["H", 0.1667, 0.1667, 0.242], ["H", 0.3333, 0.5, 0.242], ["H", 0.5, 0.8333, 0.242], ["H", 0.6667, 0.6667, 0.242], ["H", 0.6667, 0.1667, 0.242], ["H", 0.8333, 0.5, 0.242], ["H", 0.0, 0.8333, 0.242], ["H", 1.0, 0.3333, 0.242], ["O", 0.5707, 0.2878, 0.8482], ["Sr", 0.8373, 0.2519, 0.695], ["Sr", 0.817, 0.3608, 0.8698], ["Ti", 0.8379, 0.7737, 0.7502], ["Sr", 0.29, 0.8215, 0.6299], ["O", 0.8688, 0.1857, 0.6022], ["O", 0.6581, 0.3123, 0.7185], ["O", 0.9955, 0.8595, 0.9187], ["Ti", 0.2964, 0.8008, 0.8077], ["O", 0.326, 0.2674, 0.8732], ["O", 0.6768, 0.8154, 0.601], ["Sr", 0.8994, 0.572, 0.7936], ["O", 0.9423, 0.7775, 0.8198], ["O", 0.4152, 0.6084, 0.918], ["Ti", 0.1724, 0.8285, 0.7466], ["Sr", 0.0752, 0.2058, 0.8662], ["Sr", 0.5561, 0.4777, 0.7398], ["O", 0.0855, 0.3495, 0.7098], ["O", 0.9149, 0.4404, 0.7486], ["Ti", 0.7005, 0.9811, 0.8559], ["O", 0.9717, 0.4982, 0.834], ["O", 0.5232, 0.9462, 0.8605], ["O", 0.6445, 0.3147, 0.9647], ["O", 0.2065, 0.7952, 0.895], ["O", 0.0754, 0.9307, 0.8649], ["Sr", 0.5014, 0.9137, 0.7434], ["O", 0.0968, 0.1232, 0.6828], ["O", 0.0346, 0.2059, 0.917], ["O", 0.8457, 0.165, 0.9609], ["O", 0.2466, 0.3919, 0.6578], ["O", 0.9232, 0.379, 0.9149], ["Ti", 0.0458, 0.7905, 0.8894], ["O", 0.5125, 0.0062, 0.6985], ["Sr", 0.6761, 0.0094, 0.6242], ["O", 0.3451, 0.4753, 0.7795], ["O", 0.8897, 0.9556, 0.7446], ["O", 0.6884, 0.6806, 0.7717], ["O", 0.697, 0.1381, 0.7634], ["Ti", 0.4959, 0.1604, 0.9492], ["Ti", 0.4525, 0.3566, 0.847], ["Sr", 0.2946, 0.3097, 0.9291], ["O", 0.8242, 0.7701, 0.6485], ["Ti", 0.4761, 0.1788, 0.6207], ["Sr", 0.1893, 0.641, 0.9331], ["Sr", 0.1691, 0.1526, 0.6315], ["O", 0.2284, 0.7156, 0.7318], ["O", 0.3414, 0.315, 0.7122], ["O", 0.6523, 0.8104, 0.9614], ["Ti", 0.1988, 0.3087, 0.6908], ["O", 0.4604, 0.8698, 0.7919], ["O", 0.1575, 0.3613, 0.961], ["Ti", 0.4876, 0.6526, 0.9507], ["Ti", 0.9853, 0.3045, 0.9408], ["O", 0.4711, 0.8003, 0.6524], ["O", 0.509, 0.1933, 0.9143], ["Sr", 0.7912, 0.4846, 0.6328], ["O", 0.4814, 0.0158, 0.6025], ["O", 0.8535, 0.6839, 0.9639], ["O", 0.342, 0.1684, 0.9623], ["O", 0.3568, 0.2076, 0.5994], ["Sr", 0.861, 0.8963, 0.6917], ["Ti", 0.2321, 0.3147, 0.7972], ["Sr", 0.3904, 0.0542, 0.875], ["Sr", 0.4894, 0.149, 0.7986], ["O", 0.9917, 0.4842, 0.9619], ["O", 0.9893, 0.763, 0.7626], ["O", 0.1633, 0.6907, 0.7852], ["O", 0.6455, 0.3073, 0.5998], ["O", 0.2048, 0.3535, 0.6021], ["O", 0.3033, 0.6712, 0.8309], ["Ti", 0.5709, 0.8992, 0.6826], ["Sr", 0.4355, 0.1675, 0.6885], ["O", 0.1102, 0.2311, 0.7704], ["O", 0.314, 0.9967, 0.7585], ["O", 0.331, 0.6747, 0.6013], ["O", 0.9926, 0.9648, 0.6015], ["O", 0.1623, 0.4763, 0.8722], ["Ti", 0.7298, 0.3085, 0.7512], ["Sr", 0.1478, 0.0959, 0.7368], ["O", 0.4857, 0.4965, 0.9632], ["O", 0.6504, 0.372, 0.7748], ["O", 0.7167, 0.8892, 0.8267], ["O", 0.7867, 0.6719, 0.7194], ["Sr", 0.9647, 0.6035, 0.7068], ["O", 0.0755, 0.0808, 0.8175], ["Ti", 0.0131, 0.8435, 0.9543], ["O", 0.5619, 0.2949, 0.6489], ["Sr", 0.4233, 0.6906, 0.874], ["O", 0.8891, 0.6237, 0.8854], ["O", 0.8366, 0.1628, 0.8541], ["O", 0.3688, 0.2814, 0.8134], ["Sr", 0.5243, 0.6806, 0.8041], ["O", 0.1586, 0.8205, 0.9636], ["Sr", 0.1548, 0.4846, 0.7518], ["Ti", 0.8323, 0.8085, 0.6144], ["O", 0.4952, 0.0082, 0.9625], ["O", 0.1094, 0.8748, 0.7167], ["O", 0.3284, 0.0503, 0.6429], ["Sr", 0.0424, 0.3889, 0.6289], ["O", 0.809, 0.6537, 0.598], ["O", 0.7256, 0.8828, 0.8833], ["O", 0.2709, 0.9464, 0.8226], ["O", 0.5278, 0.5503, 0.8472], ["Sr", 0.8286, 0.9748, 0.9289], ["Sr", 0.4237, 0.5761, 0.6299], ["Sr", 0.8014, 0.4844, 0.9349], ["O", 0.0011, 0.992, 0.9652], ["Sr", 0.8734, 0.0685, 0.7897], ["O", 0.7509, 0.0277, 0.6704], ["Sr", 0.7726, 0.7278, 0.8554], ["Ti", 0.0931, 0.9362, 0.8272], ["O", 0.001, 0.5399, 0.6022], ["Ti", 0.1345, 0.5055, 0.8389], ["O", 0.5992, 0.8095, 0.709], ["O", 0.3535, 0.6751, 0.9666], ["O", 0.1337, 0.3569, 0.8217], ["O", 0.925, 0.4517, 0.6674]]}, "structure_after_r2scan": {"lattice_angstrom": [[9.567, 5.524, 0.0], [-9.567, 5.524, 0.0], [0.0, 0.0, 49.78]], "sites_fractional": [["Ga", 0.0, 0.5055, 0.5672], ["Ga", 0.1661, 0.8328, 0.556], ["Ga", 0.9999, 0.0001, 0.5646], ["Ga", 0.1687, 0.3369, 0.567], ["Ga", 0.334, 0.6695, 0.5657], ["Ga", 0.3311, 0.1705, 0.5622], ["Ga", 0.4994, 0.4991, 0.5558], ["Ga", 0.6665, 0.8338, 0.564], ["Ga", 0.5, 0.0039, 0.5657], ["Ga", 0.668, 0.3287, 0.5645], ["Ga", 0.8311, 0.6598, 0.561], ["Ga", 0.8396, 0.1712, 0.5667], ["N", 0.1675, 0.6667, 0.5504], ["N", 0.3333, 0.0029, 0.5504], ["N", 0.1629, 0.167, 0.5511], ["N", 0.3337, 0.5027, 0.5507], ["N", 0.5014, 0.837, 0.5518], ["N", 0.5021, 0.3331, 0.5497], ["N", 0.6664, 0.6682, 0.5496], ["N", 0.8344, 1.0, 0.5516], ["N", 0.6688, 0.1639, 0.5512], ["N", 0.8316, 0.4952, 0.5504], ["N", 0.9978, 0.8321, 0.5501], ["N", 0.004, 0.3397, 0.5523], ["Ga", 0.1661, 0.6636, 0.5112], ["Ga", 0.3358, 0.0019, 0.5108], ["Ga", 0.1651, 0.1673, 0.512], ["Ga", 0.3303, 0.4998, 0.5113], ["Ga", 0.5002, 0.8342, 0.5125], ["Ga", 0.5013, 0.332, 0.5105], ["Ga", 0.6677, 0.6689, 0.5103], ["Ga", 0.8335, 0.0013, 0.5124], ["Ga", 0.6679, 0.1659, 0.5124], ["Ga", 0.8335, 0.4979, 0.5117], ["Ga", 0.9985, 0.8342, 0.5105], ["Ga", 0.0001, 0.334, 0.5132], ["N", 0.0, 0.5, 0.4986], ["N", 0.1667, 0.8333, 0.4986], ["N", 0.0, 0.0, 0.4986], ["N", 0.1667, 0.3333, 0.4986], ["N", 0.3333, 0.6667, 0.4986], ["N", 0.3333, 0.1667, 0.4986], ["N", 0.5, 0.5, 0.4986], ["N", 0.6667, 0.8333, 0.4986], ["N", 0.5, 0.0, 0.4986], ["N", 0.6667, 0.3333, 0.4986], ["N", 0.8333, 0.6667, 0.4986], ["N", 0.8333, 0.1667, 0.4986], ["Ga", 0.0, 0.5, 0.4593], ["Ga", 0.1667, 0.8333, 0.4593], ["Ga", 0.0, 0.0, 0.4593], ["Ga", 0.1667, 0.3333, 0.4593], ["Ga", 0.3333, 0.6667, 0.4593], ["Ga", 0.3333, 0.1667, 0.4593], ["Ga", 0.5, 0.5, 0.4593], ["Ga", 0.6667, 0.8333, 0.4593], ["Ga", 0.5, 0.0, 0.4593], ["Ga", 0.6667, 0.3333, 0.4593], ["Ga", 0.8333, 0.6667, 0.4593], ["Ga", 0.8333, 0.1667, 0.4593], ["N", 0.1667, 0.6667, 0.4464], ["N", 0.3333, 1.0, 0.4464], ["N", 0.1667, 0.1667, 0.4464], ["N", 0.3333, 0.5, 0.4464], ["N", 0.5, 0.8333, 0.4464], ["N", 0.5, 0.3333, 0.4464], ["N", 0.6667, 0.6667, 0.4464], ["N", 0.8333, 1.0, 0.4464], ["N", 0.6667, 0.1667, 0.4464], ["N", 0.8333, 0.5, 0.4464], ["N", 0.0, 0.8333, 0.4464], ["N", 1.0, 0.3333, 0.4464], ["Ga", 0.1667, 0.6667, 0.4071], ["Ga", 0.3333, 1.0, 0.4071], ["Ga", 0.1667, 0.1667, 0.4071], ["Ga", 0.3333, 0.5, 0.4071], ["Ga", 0.5, 0.8333, 0.4071], ["Ga", 0.5, 0.3333, 0.4071], ["Ga", 0.6667, 0.6667, 0.4071], ["Ga", 0.8333, 1.0, 0.4071], ["Ga", 0.6667, 0.1667, 0.4071], ["Ga", 0.8333, 0.5, 0.4071], ["Ga", 0.0, 0.8333, 0.4071], ["Ga", 1.0, 0.3333, 0.4071], ["N", 0.0, 0.5, 0.3943], ["N", 0.1667, 0.8333, 0.3943], ["N", 0.0, 0.0, 0.3943], ["N", 0.1667, 0.3333, 0.3943], ["N", 0.3333, 0.6667, 0.3943], ["N", 0.3333, 0.1667, 0.3943], ["N", 0.5, 0.5, 0.3943], ["N", 0.6667, 0.8333, 0.3943], ["N", 0.5, 0.0, 0.3943], ["N", 0.6667, 0.3333, 0.3943], ["N", 0.8333, 0.6667, 0.3943], ["N", 0.8333, 0.1667, 0.3943], ["Ga", 0.0, 0.5, 0.3549], ["Ga", 0.1667, 0.8333, 0.3549], ["Ga", 0.0, 0.0, 0.3549], ["Ga", 0.1667, 0.3333, 0.3549], ["Ga", 0.3333, 0.6667, 0.3549], ["Ga", 0.3333, 0.1667, 0.3549], ["Ga", 0.5, 0.5, 0.3549], ["Ga", 0.6667, 0.8333, 0.3549], ["Ga", 0.5, 0.0, 0.3549], ["Ga", 0.6667, 0.3333, 0.3549], ["Ga", 0.8333, 0.6667, 0.3549], ["Ga", 0.8333, 0.1667, 0.3549], ["N", 0.1667, 0.6667, 0.3421], ["N", 0.3333, 1.0, 0.3421], ["N", 0.1667, 0.1667, 0.3421], ["N", 0.3333, 0.5, 0.3421], ["N", 0.5, 0.8333, 0.3421], ["N", 0.5, 0.3333, 0.3421], ["N", 0.6667, 0.6667, 0.3421], ["N", 0.8333, 1.0, 0.3421], ["N", 0.6667, 0.1667, 0.3421], ["N", 0.8333, 0.5, 0.3421], ["N", 0.0, 0.8333, 0.3421], ["N", 1.0, 0.3333, 0.3421], ["H", 0.3333, 1.0, 0.3216], ["H", 0.1667, 0.1667, 0.3216], ["H", 0.3333, 0.5, 0.3216], ["H", 0.5, 0.8333, 0.3216], ["H", 0.6667, 0.6667, 0.3216], ["H", 0.6667, 0.1667, 0.3216], ["H", 0.8333, 0.5, 0.3216], ["H", 0.0, 0.8333, 0.3216], ["H", 1.0, 0.3333, 0.3216], ["Ga", 0.9964, 0.4961, 0.9987], ["Ga", 0.1699, 0.8319, 0.0014], ["Ga", 0.9995, 0.0039, 0.0018], ["Ga", 0.1639, 0.3395, 0.9978], ["Ga", 0.3341, 0.6668, 0.0032], ["Ga", 0.3298, 0.166, 0.9997], ["Ga", 0.4966, 0.4955, 0.0002], ["Ga", 0.6651, 0.8316, 0.9988], ["Ga", 0.499, 0.9983, 0.9991], ["Ga", 0.6637, 0.3303, 0.0013], ["Ga", 0.8311, 0.6652, 0.0014], ["Ga", 0.8318, 0.1661, 0.9986], ["N", 0.1638, 0.663, 0.0132], ["N", 0.3332, 0.0007, 0.013], ["N", 0.1666, 0.1724, 0.0121], ["N", 0.3317, 0.4975, 0.0135], ["N", 0.5028, 0.8362, 0.0133], ["N", 0.4969, 0.3314, 0.0133], ["N", 0.664, 0.6649, 0.0127], ["N", 0.8294, 0.9983, 0.0124], ["N", 0.6664, 0.1643, 0.0127], ["N", 0.8312, 0.4985, 0.0129], ["N", 0.001, 0.8342, 0.0132], ["N", 0.9966, 0.3311, 0.0128], ["Ga", 0.1654, 0.6656, 0.0523], ["Ga", 0.3339, 0.0006, 0.052], ["Ga", 0.1674, 0.1687, 0.0517], ["Ga", 0.3326, 0.4984, 0.0522], ["Ga", 0.5014, 0.8349, 0.0522], ["Ga", 0.4995, 0.3333, 0.0522], ["Ga", 0.6659, 0.6666, 0.0519], ["Ga", 0.832, 1.0, 0.0518], ["Ga", 0.667, 0.166, 0.0518], ["Ga", 0.8335, 0.4996, 0.052], ["Ga", 0.0003, 0.8335, 0.0524], ["Ga", 0.9997, 0.3329, 0.0516], ["N", 0.0, 0.5, 0.065], ["N", 0.1667, 0.8333, 0.065], ["N", 0.0, 0.0, 0.065], ["N", 0.1667, 0.3333, 0.065], ["N", 0.3333, 0.6667, 0.065], ["N", 0.3333, 0.1667, 0.065], ["N", 0.5, 0.5, 0.065], ["N", 0.6667, 0.8333, 0.065], ["N", 0.5, 0.0, 0.065], ["N", 0.6667, 0.3333, 0.065], ["N", 0.8333, 0.6667, 0.065], ["N", 0.8333, 0.1667, 0.065], ["Ga", 0.0, 0.5, 0.1043], ["Ga", 0.1667, 0.8333, 0.1043], ["Ga", 0.0, 0.0, 0.1043], ["Ga", 0.1667, 0.3333, 0.1043], ["Ga", 0.3333, 0.6667, 0.1043], ["Ga", 0.3333, 0.1667, 0.1043], ["Ga", 0.5, 0.5, 0.1043], ["Ga", 0.6667, 0.8333, 0.1043], ["Ga", 0.5, 0.0, 0.1043], ["Ga", 0.6667, 0.3333, 0.1043], ["Ga", 0.8333, 0.6667, 0.1043], ["Ga", 0.8333, 0.1667, 0.1043], ["N", 0.1667, 0.6667, 0.1172], ["N", 0.3333, 1.0, 0.1172], ["N", 0.1667, 0.1667, 0.1172], ["N", 0.3333, 0.5, 0.1172], ["N", 0.5, 0.8333, 0.1172], ["N", 0.5, 0.3333, 0.1172], ["N", 0.6667, 0.6667, 0.1172], ["N", 0.8333, 1.0, 0.1172], ["N", 0.6667, 0.1667, 0.1172], ["N", 0.8333, 0.5, 0.1172], ["N", 0.0, 0.8333, 0.1172], ["N", 1.0, 0.3333, 0.1172], ["Ga", 0.1667, 0.6667, 0.1565], ["Ga", 0.3333, 1.0, 0.1565], ["Ga", 0.1667, 0.1667, 0.1565], ["Ga", 0.3333, 0.5, 0.1565], ["Ga", 0.5, 0.8333, 0.1565], ["Ga", 0.5, 0.3333, 0.1565], ["Ga", 0.6667, 0.6667, 0.1565], ["Ga", 0.8333, 1.0, 0.1565], ["Ga", 0.6667, 0.1667, 0.1565], ["Ga", 0.8333, 0.5, 0.1565], ["Ga", 0.0, 0.8333, 0.1565], ["Ga", 1.0, 0.3333, 0.1565], ["N", 0.0, 0.5, 0.1694], ["N", 0.1667, 0.8333, 0.1694], ["N", 0.0, 0.0, 0.1694], ["N", 0.1667, 0.3333, 0.1694], ["N", 0.3333, 0.6667, 0.1694], ["N", 0.3333, 0.1667, 0.1694], ["N", 0.5, 0.5, 0.1694], ["N", 0.6667, 0.8333, 0.1694], ["N", 0.5, 0.0, 0.1694], ["N", 0.6667, 0.3333, 0.1694], ["N", 0.8333, 0.6667, 0.1694], ["N", 0.8333, 0.1667, 0.1694], ["Ga", 0.0, 0.5, 0.2087], ["Ga", 0.1667, 0.8333, 0.2087], ["Ga", 0.0, 0.0, 0.2087], ["Ga", 0.1667, 0.3333, 0.2087], ["Ga", 0.3333, 0.6667, 0.2087], ["Ga", 0.3333, 0.1667, 0.2087], ["Ga", 0.5, 0.5, 0.2087], ["Ga", 0.6667, 0.8333, 0.2087], ["Ga", 0.5, 0.0, 0.2087], ["Ga", 0.6667, 0.3333, 0.2087], ["Ga", 0.8333, 0.6667, 0.2087], ["Ga", 0.8333, 0.1667, 0.2087], ["N", 0.1667, 0.6667, 0.2216], ["N", 0.3333, 1.0, 0.2216], ["N", 0.1667, 0.1667, 0.2216], ["N", 0.3333, 0.5, 0.2216], ["N", 0.5, 0.8333, 0.2216], ["N", 0.5, 0.3333, 0.2216], ["N", 0.6667, 0.6667, 0.2216], ["N", 0.8333, 1.0, 0.2216], ["N", 0.6667, 0.1667, 0.2216], ["N", 0.8333, 0.5, 0.2216], ["N", 0.0, 0.8333, 0.2216], ["N", 1.0, 0.3333, 0.2216], ["H", 0.3333, 1.0, 0.242], ["H", 0.1667, 0.1667, 0.242], ["H", 0.3333, 0.5, 0.242], ["H", 0.5, 0.8333, 0.242], ["H", 0.6667, 0.6667, 0.242], ["H", 0.6667, 0.1667, 0.242], ["H", 0.8333, 0.5, 0.242], ["H", 0.0, 0.8333, 0.242], ["H", 1.0, 0.3333, 0.242], ["O", 0.5523, 0.2911, 0.847], ["Sr", 0.8092, 0.2152, 0.6962], ["Sr", 0.8036, 0.3602, 0.8695], ["Ti", 0.8186, 0.7842, 0.749], ["Sr", 0.2847, 0.8221, 0.6296], ["O", 0.8563, 0.1715, 0.6027], ["O", 0.6651, 0.3245, 0.714], ["O", 0.9914, 0.8491, 0.9182], ["Ti", 0.2682, 0.7998, 0.8049], ["O", 0.3118, 0.2707, 0.8733], ["O", 0.6789, 0.818, 0.6015], ["Sr", 0.8691, 0.5741, 0.7934], ["O", 0.9214, 0.7619, 0.8255], ["O", 0.4059, 0.608, 0.9173], ["Ti", 0.1268, 0.815, 0.7439], ["Sr", 0.0594, 0.2087, 0.8657], ["Sr", 0.5181, 0.5112, 0.7398], ["O", 0.0604, 0.3332, 0.7112], ["O", 0.8846, 0.4423, 0.7517], ["Ti", 0.6828, 0.9789, 0.8579], ["O", 0.9401, 0.4823, 0.8305], ["O", 0.5061, 0.9472, 0.8629], ["O", 0.6403, 0.3145, 0.9646], ["O", 0.1935, 0.7723, 0.8948], ["O", 0.0929, 0.9349, 0.8667], ["Sr", 0.4667, 0.9181, 0.7423], ["O", 0.0858, 0.1232, 0.6812], ["O", 0.0307, 0.207, 0.9173], ["O", 0.842, 0.1628, 0.9613], ["O", 0.2221, 0.3929, 0.6581], ["O", 0.9111, 0.3728, 0.9152], ["Ti", 0.0386, 0.7791, 0.8885], ["O", 0.5203, 0.017, 0.6962], ["Sr", 0.6606, 0.9991, 0.626], ["O", 0.3291, 0.4858, 0.7763], ["O", 0.8698, 0.9644, 0.7418], ["O", 0.6732, 0.7102, 0.7719], ["O", 0.6504, 0.1433, 0.7624], ["Ti", 0.491, 0.1617, 0.9489], ["Ti", 0.4321, 0.3573, 0.8461], ["Sr", 0.2889, 0.3099, 0.9284], ["O", 0.8317, 0.7584, 0.6477], ["Ti", 0.4689, 0.1887, 0.6202], ["Sr", 0.1824, 0.6396, 0.9356], ["Sr", 0.1676, 0.1586, 0.6322], ["O", 0.1611, 0.6914, 0.7269], ["O", 0.326, 0.3172, 0.711], ["O", 0.6515, 0.8104, 0.9612], ["Ti", 0.1798, 0.3073, 0.6907], ["O", 0.4358, 0.8719, 0.7905], ["O", 0.1542, 0.3637, 0.9611], ["Ti", 0.4857, 0.6541, 0.9496], ["Ti", 0.9788, 0.3039, 0.9409], ["O", 0.4536, 0.7888, 0.6532], ["O", 0.5001, 0.1969, 0.9141], ["Sr", 0.7782, 0.4872, 0.6328], ["O", 0.4754, 0.0138, 0.602], ["O", 0.851, 0.6807, 0.9641], ["O", 0.3382, 0.1697, 0.9624], ["O", 0.3395, 0.1919, 0.5983], ["Sr", 0.8707, 0.8887, 0.6898], ["Ti", 0.2233, 0.3261, 0.7951], ["Sr", 0.3766, 0.0635, 0.8744], ["Sr", 0.4662, 0.1512, 0.7961], ["O", 0.9842, 0.4815, 0.9623], ["O", 0.9662, 0.7805, 0.7657], ["O", 0.1385, 0.6913, 0.7815], ["O", 0.6441, 0.3047, 0.6004], ["O", 0.1988, 0.3522, 0.6025], ["O", 0.2719, 0.6742, 0.8296], ["Ti", 0.549, 0.8782, 0.6841], ["Sr", 0.4461, 0.1928, 0.6873], ["O", 0.0955, 0.2182, 0.7714], ["O", 0.2809, 0.9846, 0.752], ["O", 0.3333, 0.6777, 0.6012], ["O", 0.996, 0.9643, 0.6016], ["O", 0.1278, 0.471, 0.8696], ["Ti", 0.6985, 0.3159, 0.7496], ["Sr", 0.1311, 0.0964, 0.7355], ["O", 0.4831, 0.4988, 0.9628], ["O", 0.6073, 0.3783, 0.7705], ["O", 0.6924, 0.8844, 0.8285], ["O", 0.7543, 0.6663, 0.7201], ["Sr", 0.9059, 0.5645, 0.7059], ["O", 0.0331, 0.0612, 0.8222], ["Ti", 0.0092, 0.8402, 0.9539], ["O", 0.5231, 0.3305, 0.6445], ["Sr", 0.3757, 0.6961, 0.8749], ["O", 0.8748, 0.6174, 0.8853], ["O", 0.8191, 0.1596, 0.8556], ["O", 0.3446, 0.2799, 0.8127], ["Sr", 0.5023, 0.689, 0.8047], ["O", 0.1558, 0.8198, 0.9638], ["Sr", 0.1237, 0.4858, 0.7509], ["Ti", 0.8339, 0.8085, 0.6143], ["O", 0.4912, 0.0091, 0.9624], ["O", 0.0493, 0.8589, 0.7158], ["O", 0.3437, 0.057, 0.6444], ["Sr", 0.0208, 0.3776, 0.6294], ["O", 0.8085, 0.6554, 0.5973], ["O", 0.7172, 0.8865, 0.8849], ["O", 0.2477, 0.9476, 0.8189], ["O", 0.5028, 0.5482, 0.8458], ["Sr", 0.8255, 0.9766, 0.9289], ["Sr", 0.4074, 0.563, 0.6309], ["Sr", 0.7941, 0.4835, 0.9343], ["O", 0.9981, 0.9889, 0.9649], ["Sr", 0.8558, 0.0529, 0.7912], ["O", 0.7333, 0.9893, 0.6721], ["Sr", 0.7413, 0.7169, 0.858], ["Ti", 0.0707, 0.9278, 0.8292], ["O", 0.998, 0.5406, 0.6024], ["Ti", 0.1071, 0.5009, 0.836], ["O", 0.5302, 0.7738, 0.7125], ["O", 0.3553, 0.6771, 0.9668], ["O", 0.1187, 0.3573, 0.8196], ["O", 0.8819, 0.4095, 0.6659]]}, "definitions": "The barrier for holes is the channel's valence edge less the insulator's, and that for electrons is the insulator's conduction edge less the channel's. By our own rule, the glass's valence edge passes over one filled level for every 20 anions, which in oxides usually puts it 0.2 to 0.7 eV under the highest, and with nitrogen can put it further. Its conduction edge passes over up to as many empty levels that are spread over fewer than ten atoms.", "run_times": ["r²SCAN and HSE06 on the channel's crystal (4 atoms): 11 s on 16 vCPUs (Intel Xeon).", "melt, quench and vibrations of the glass with PET-MAD, 6 runs (103 atoms): 1,849 to 2,406 s each on 4 vCPUs (AMD EPYC).", "r²SCAN relaxation of the glass in the DFT code, 6 runs (103 atoms): 170 to 1,278 s each on 16 vCPUs (AMD EPYC, Intel Xeon).", "levels of the glass in the DFT code, once with HSE06 and twice with dielectric-dependent PBE0, 6 runs (103 atoms): 339 to 687 s each on 16 vCPUs (AMD EPYC, Intel Xeon).", "melt and quench of the insulator on the channel with PET-MAD, 10 runs (285 atoms): 785 to 4,150 s each on 16 vCPUs (AMD EPYC, Intel Xeon).", "r²SCAN relaxation of the stack in the DFT code, 10 runs (375 atoms): 524 to 1,068 s each on 16 vCPUs (AMD EPYC, Intel Xeon)."]}